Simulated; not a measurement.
{"formula": "B4C", "space_group": "Cm", "property": "a dopant's or impurity's charge states, levels and formation energy", "of": {"defect": "O on C's site", "site": ["C", "2a", 0.5729, 0, 0.9234]}, "series": ["Guests on C's site in B4C (Cm)", "O on C's site in different crystals"], "results": {"r²SCAN": {"method": {"name": "r²SCAN supercell at one k-point, searched from several starting structures in PBEsol, corrected for its size, and set against HSE06's band edges, with the energies of the states that are stable or nearly so from a larger supercell of 315 atoms", "program": "VASP 6.6.1 for the supercells and the alignment of the band edges, and our DFT code for the host's permittivities, gap in HSE06 and competing phases, with our own scripts for the search, the relaxations and the size correction", "known_error": "As it's run here, against 16 measured levels of s and p elements on a site (12 in Si or Ge), this method was 0.09 eV off on average, or 7% of the gap (34% at worst), where guessing mid-gap is 31% off. That passed our mark. It gave no value for 2 more. The tests of the method as it's run here weren't blind: the calculation, and our rules for which values count, were refined after results on those cases had been seen, though nothing was fitted to them. Formation energies were checked only for 8 interstitial 3d metals in Si, and were 0.43 eV (16%) from measured ones on average, and mostly too low.", "formation_energies": "They are VASP's, all raised by 0.05 eV, which is our DFT code's difference from it on single points at a charge of 0, each with its own elements. That is because VASP's PAW files here are lighter."}, "values": {"host_band_gap_in_HSE06_eV": 3.8, "stable_charges": [2, 0], "transition_levels": [{"charges": "+2/0", "above_valence_band_eV": 0.55, "below_conduction_band_eV": 3.24}], "formation_energy_with_fermi_level_at_valence_band_top_eV": {"+2": 1.66, "+1": 2.62, "0": 2.77, "-1": 6.72, "-2": 10.58}, "formation_energy_with_fermi_level_in_mid_gap_eV": 2.77, "growth_for_these_energies": {"favours_the_defect": "most", "chemical_potentials_from_elements_at_0_K_eV": {"O": -4.32, "C": 0.0}, "in_equilibrium_with": ["elemental C", "solid B₆O from the Materials Project"]}, "capture_of_a_carrier": {"charge_before": 2, "captures": "electron", "zero_phonon_line_eV": 2.83, "relaxation_energy_eV": 0.62, "mean_phonon_energy_meV": null, "huang_rhys_factor": null, "classical_barrier_to_nonradiative_capture_eV": null, "emission_peak_if_radiative_eV": 2.21, "emission_width_at_300_K_eV": null}}, "bader_charges": {"method": "Bader's partition of r²SCAN's density in our DFT code, on VASP's structures and spins, in units of e. They are usually much smaller than formal charges.", "by_the_cell's_charge": {"+2": {"guest": -1.63, "atom_that_it_replaces": -2.62, "nearest_neighbours": [{"element": "B", "count": 3, "mean_charge": 0.5, "in_the_perfect_crystal": 0.69}]}, "0": {"guest": -1.7, "atom_that_it_replaces": -2.62, "nearest_neighbours": [{"element": "B", "count": 3, "mean_charge": 0.74, "in_the_perfect_crystal": 1.13}]}}}, "second_code": {"method": "Our DFT code repeated the stable states in r²SCAN as single points on VASP's structures and spins, with its own PAW files and its own energies of the elements. It then searched each for a lower electronic state, with the spin free and the atoms held. The structures, the band edges, any change in a larger supercell and any hydrogen-like estimate are taken from the first calculation, so those aren't checked.", "levels_above_valence_band": {"(+2/0)": {"VASP_eV": 0.55, "dft_eV": 0.56, "difference_as_percent_of_the_gap": 0.1}}, "formation_energy_from_the_elements_in_mid_gap": {"VASP_eV": -1.61, "dft_eV": -1.56, "difference_as_percent": 3.2}, "search_by_charge": {"+2": "It found no state more than 0.05 eV lower.", "0": "It found no state more than 0.05 eV lower."}}, "g0w0": {"method": "Our DFT code ran G₀W₀ from r²SCAN, without spin–orbit coupling, on the host's own cell, with a k-mesh of 4×4×4, and on the defect's closed shells, with the supercell's 120 sites and one k-point. A closed shell's quasiparticle gives the level with the atoms held, and our own code corrects that for the cell's size, taking its charge as a point. VASP's energy of the relaxation that follows is added where an electron leaves, and subtracted where one arrives. A level that takes several electrons at once is the mean of its steps. These levels weren't converged in the cell's size or checked against measurements, and a d or f level can depend strongly on the functional from which G₀W₀ starts.", "host's_gap_eV": 4.06, "levels": {"(+2/0)": {"r²SCAN's_level_as_percent_of_HSE06's_gap": 15, "no_value_in_G₀W₀": "Some of the charge went to a band."}}}}, "HSE06": {"method": {"name": "HSE06 supercell at one k-point, with the atoms relaxed from where r²SCAN left them after a search in PBEsol, and corrected for its size, with r²SCAN's changes of energy in a larger supercell of 315 atoms", "program": "Our DFT code, after the semilocal runs in VASP 6.6.1, with our own scripts for the search, the relaxations and the size correction", "known_error": "As it's run here, against 18 measured levels of s and p elements on a site (13 in Si or Ge), this method was 0.08 eV off on average, or 9% of the gap (36% at worst), and mostly too high, where guessing mid-gap is 32% off. That passed our mark. The tests of the method as it's run here weren't blind: the calculation, and our rules for which values count, were refined after results on those cases had been seen, though nothing was fitted to them."}, "values": {"host_band_gap_eV": 3.81, "stable_charges": [2, 0], "transition_levels": [{"charges": "+2/0", "above_valence_band_eV": 0.41, "below_conduction_band_eV": 3.4}]}}, "DD-RSH-CAM": {"method": {"name": "DD-RSH-CAM supercell at one k-point, with the atoms relaxed from where r²SCAN left them after a search in PBEsol, and corrected for its size, with r²SCAN's changes of energy in a larger supercell of 315 atoms", "program": "Our DFT code, after the semilocal runs in VASP 6.6.1, with our own scripts for the search, the relaxations and the size correction", "known_error": "As it's run here, against 16 measured levels of s and p elements on a site (13 in Si or Ge), this method was 0.10 eV off on average, or 10% of the gap (42% at worst), and mostly too high, where guessing mid-gap is 31% off. That passed our mark. It gave no value for 2 more. The tests of the method as it's run here weren't blind: the calculation, and our rules for which values count, were refined after results on those cases had been seen, though nothing was fitted to them."}, "values": {"stable_charges": null, "transition_levels": null}}}, "agreement": "The functionals r²SCAN and HSE06 agree that this defect can turn positive (a donor level), and that it is stable at a charge of +2 and 0. A level counts here however deep it is, and needn't dope the crystal. The defect has no settled list of charges in DD-RSH-CAM. The one level that can be compared is (+2/0): r²SCAN and HSE06 put it 14% and 11% of the way up their gaps, and differ by 3% of the gap. Levels that aren't settled in DD-RSH-CAM are left out of this comparison, and may differ more. These results aren't independent: the hybrids start from r²SCAN's structures and spins, or from each other's, and try no other charge, and r²SCAN takes HSE06's band edges.", "formation_energy_from_the_elements_in_mid_gap": {"about": "The guest comes from its element at 0 K, and any atom that it replaces returns to its own, so no compound limits their chemical potentials. The Fermi level is in the middle of HSE06's gap, and each method has its own lowest charge there. The elements have r²SCAN's structures and magnetic orders in each method, but for weak moments and moves worth under 0.05 eV, and any change that r²SCAN found in a larger supercell is added in each. Unless it's noted otherwise, the r²SCAN and rev-vdW-DF2 values are VASP's, shifted by our DFT code's difference from it on single points in r²SCAN. The HSE06 value comes from the same code and supercells as its levels, with no dispersion forces. The rev-vdW-DF2 value comes from single points in VASP on r²SCAN's structures and spins, at each charge within 0.5 eV of the lowest in r²SCAN. HSE06's and rev-vdW-DF2's formation energies haven't been checked against measurements.", "r²SCAN": {"program": "VASP, shifted towards our DFT code", "charge": 0, "energy_eV": -1.56}, "HSE06": {"program": "our DFT code", "charge": 0, "energy_eV": -1.52, "by_charge_with_fermi_level_at_valence_band_top_eV": {"+2": -2.34, "0": -1.52}}, "rev-vdW-DF2": {"program": "VASP, shifted towards our DFT code", "charge": 0, "energy_eV": -1.67}, "agreement": {"on_the_sign": "they agree", "spread_eV": 0.15, "spread_as_percent_of_the_mean_size": 9}}, "explaining_quantities": {"about": "These are for the first supercell, and the charges that came out stable, except those whose energy is only an estimate. Each functional relaxes from the last one's structure, and stops once it's predicted to gain under 8 meV more (16 in r²SCAN, after its first step), so distances may be a few hundredths of an Å off its own minimum, or still the last one's. One k-point can split bonds that should be equal, by as much as 6% for a soft centre in a narrow gap, and so a splitting of that size doesn't show a real distortion. A guest's move off its site may be false too. Orbitals are Kohn–Sham ones at the supercell's one k-point, which misses the band edges, and count from that functional's own valence-band top with no correction for the cell's charge, so they aren't transition levels. The nearest atoms needn't all be bonded.", "host_band_edges_on_r²SCAN's_structure_with_the_mean_potentials_aligned": {"r²SCAN": {"valence_band_top_eV": 0.0, "conduction_band_bottom_eV": 3.24}, "HSE06": {"valence_band_top_eV": -0.43, "conduction_band_bottom_eV": 3.37}}, "host_static_permittivity_in_r²SCAN_principal_values": [7.3, 8.0, 8.2], "r²SCAN": {"moments_and_shares": "within VASP's atomic spheres", "nearest_atoms_of_the_replaced_atom_Å": {"B": [1.43, 1.6, 1.61, 1.61]}, "by_charge": {"+2": {"nearest_atoms_Å": {"B": [1.52, 1.53, 1.53, 2.38]}, "guest_off_its_site_Å": 0.26, "largest_move_of_a_host_atom_Å": 1.33, "the_cell's_moment_μB": 0, "highest_filled_orbital": {"eV": -0.28, "percent_on_the_guest": 0}, "lowest_empty_orbital": {"eV": 1.88, "percent_on_the_guest": 3}}, "0": {"no_atom_moved_in_this_functional": true, "nearest_atoms_Å": {"B": [1.43, 1.45, 1.48, 2.4]}, "guest_off_its_site_Å": 0.67, "largest_move_of_a_host_atom_Å": 0.56, "the_cell's_moment_μB": 0, "highest_filled_orbital": {"eV": -0.29, "percent_on_the_guest": 10}, "lowest_empty_orbital": {"eV": 3.26, "percent_on_the_guest": 2}}}}, "HSE06": {"moments_and_shares": "Hirshfeld's and Voronoi's, in our DFT code", "nearest_atoms_of_the_replaced_atom_Å": {"B": [1.43, 1.6, 1.61, 1.61]}, "by_charge": {"+2": {"nearest_atoms_Å": {"B": [1.52, 1.52, 1.53, 2.36]}, "guest_off_its_site_Å": 0.24, "largest_move_of_a_host_atom_Å": 1.33, "the_cell's_moment_μB": 0, "highest_filled_orbital": {"eV": -0.38, "percent_on_the_guest": 0}, "lowest_empty_orbital": {"eV": 2.51, "percent_on_the_guest": 2}}, "0": {"nearest_atoms_Å": {"B": [1.43, 1.45, 1.47, 2.4]}, "guest_off_its_site_Å": 0.67, "largest_move_of_a_host_atom_Å": 0.56, "the_cell's_moment_μB": 0, "highest_filled_orbital": {"eV": -0.38, "percent_on_the_guest": 5}, "lowest_empty_orbital": {"eV": 3.87, "percent_on_the_guest": 2}}}}, "DD-RSH-CAM": {"moments_and_shares": "Hirshfeld's and Voronoi's, in our DFT code", "nearest_atoms_of_the_replaced_atom_Å": {"B": [1.43, 1.6, 1.61, 1.61]}, "by_charge": {"+2": {"is_settled": false, "nearest_atoms_Å": {"B": [1.51, 1.51, 1.52, 2.36]}, "guest_off_its_site_Å": 0.24, "largest_move_of_a_host_atom_Å": 1.33, "the_cell's_moment_μB": 0, "highest_filled_orbital": {"eV": -0.39, "percent_on_the_guest": 0}, "lowest_empty_orbital": {"eV": 2.72, "percent_on_the_guest": 2}}, "0": {"is_settled": false, "nearest_atoms_Å": {"B": [1.42, 1.44, 1.47, 2.4]}, "guest_off_its_site_Å": 0.67, "largest_move_of_a_host_atom_Å": 0.56, "the_cell's_moment_μB": 0, "highest_filled_orbital": {"eV": -0.4, "percent_on_the_guest": 3}, "lowest_empty_orbital": {"eV": 4.07, "percent_on_the_guest": 2}}, "-1": {"is_settled": false, "nearest_atoms_Å": {"B": [1.42, 1.44, 1.44, 2.4]}, "guest_off_its_site_Å": 0.68, "largest_move_of_a_host_atom_Å": 0.58, "the_cell's_moment_μB": 1, "moment_on_the_guest_μB": 0.04, "highest_filled_orbital": {"eV": 3.35, "percent_on_the_guest": 2}, "lowest_empty_orbital": {"eV": 4.23, "percent_on_the_guest": 0}}}}}, "structure": {"host": {"relaxed_in": "r²SCAN", "relaxed_by": "our DFT code", "cell": {"a": 8.752, "b": 5.594, "c": 5.045, "beta": 118.81}, "sites": [["B", "2a", 0, 0, 0], ["B", "2a", 0.1853, 0, 0.6569], ["B", "2a", 0.3835, 0, 0.6313], ["B", "2a", 0.694, 0, 0.8085], ["B", "4b", 0.0249, 0.1624, 0.324], ["B", "4b", 0.1327, 0.2567, 0.1186], ["B", "4b", 0.251, 0.2543, 0.5142], ["B", "4b", 0.3567, 0.1609, 0.3041], ["C", "2a", 0.1965, 0, 0.9944], ["C", "2a", 0.5729, 0, 0.9234], ["C", "2a", 0.8176, 0, 0.701]], "starting_structure": "a calculated one from the Alexandria database"}, "defect_in_r²SCAN": {"supercell_vectors_Å": [[-4.862, 0.0, 8.841], [-8.752, -5.594, 0.0], [8.752, -5.594, 0.0]], "the_16_nearest_atoms_from_the_guest_by_charge_Å": {"+2": [["B", 0.21, -1.3, 0.76], ["B", -0.73, 0.0, -1.35], ["B", 0.22, 1.31, 0.76], ["B", 2.31, -0.01, 0.55], ["B", -1.17, -1.88, 1.71], ["B", -1.17, 1.88, 1.71], ["B", -2.52, 0.0, -1.24], ["B", -1.58, 1.43, -1.87], ["B", -1.58, -1.43, -1.87], ["B", -0.59, -2.79, 0.26], ["B", -0.6, 2.79, 0.26], ["B", 0.34, -1.34, 2.54], ["B", 0.34, 1.35, 2.55], ["B", 1.75, -1.79, 1.5], ["B", -0.13, -0.9, -2.77], ["B", -0.13, 0.9, -2.78]], "0": [["B", 1.07, 0.94, 0.15], ["B", 0.05, -0.93, 1.12], ["B", -0.95, 0.47, -1.03], ["B", 0.34, 2.1, 1.11], ["B", -0.38, -0.34, -2.48], ["B", -0.84, -2.31, 0.65], ["C", 0.94, -2.28, 0.64], ["B", -1.84, -0.89, -1.54], ["C", 2.45, 0.63, -0.55], ["B", -1.38, -1.33, 2.07], ["B", -0.34, 1.46, -2.39], ["B", 1.58, -1.3, 1.98], ["B", 1.04, -1.31, -2.33], ["C", -1.69, -2.24, -0.68], ["B", 1.64, -2.22, -0.86], ["B", -2.72, 0.56, -0.86]]}}}, "notes": {"on all the methods": ["Charges from +2 to −2 were calculated, in a supercell of 120 atoms whose images lie 10.1 Å apart. There, at one mean-value k-point, away from Γ, VASP relaxed 152 defect structures with PBEsol, and then, with r²SCAN, the best at each charge that the defect held. A relaxation stops, often at its first step in the second functional, once it is predicted to gain under 4 meV more in the first or 8 meV in the second (16 after its first step), and that gain is counted. One that runs out of steps may have up to 50 meV left. The size correction (after Kumagai and Oba) uses a static permittivity of 7.3 to 8.2 by axis. Of the structures in PBEsol, 60 began from random distortions on the reported site, at charges of +2, +1, 0, −1 and −2, and four of these came to no usable end. Where PBEsol left other forms near the best there, the lowest few were relaxed in r²SCAN too. Last, two in PBEsol began from the best structure of a nearby charge. That stage, with its finds carried to nearby charges, lowered the first supercell's own state by 0.75 eV at +2. Each of three sites of C had its own search through the charges. The numbers here are for the site C2, on which the defect costs least in r²SCAN, to within 0.05 eV, at a charge of 0.", "An element's sites are numbered in the order in which the structure lists them.", "Every value leaves out spin–orbit coupling, which in r²SCAN hardly changes the host's gap.", "The host was relaxed with its symmetry kept. On a coarser k-mesh that both codes took, VASP's gap with the supercell's PAW files differs from our DFT code's in HSE06 by −0.003 eV (−0.1%), and in DD-RSH-CAM by −0.001 eV (+0.0%).", "DD-RSH-CAM's share of exact exchange comes from the electronic permittivity in r²SCAN, and wasn't made self-consistent. Fitted to the screening in the random-phase approximation on r²SCAN's bands, its inverse range is 1.51 Å⁻¹.", "The search can still miss a lower structure. In 91 settled defects of a random sample, twelve further random starting structures at each charge that they held lowered the least energy at some Fermi level by over 0.1 eV in 11, in r²SCAN's first supercell. The median of those falls was 0.4 eV (17% of the gap), and the largest 1.9 eV. Counting unstable charges too, 27 of 424 states fell by over 0.1 eV. This record's values include no such further random structures.", "To scale any error here, 0.1 eV is 2.6% of this crystal's gap in HSE06. The tests and other runs of ours that the methods' notes cite mostly used earlier builds of the programs."], "on r²SCAN": ["Aligned by the mean electrostatic potential, HSE06's valence-band top lies 0.43 eV below r²SCAN's, and its conduction-band bottom 0.13 eV above r²SCAN's, whose gap is 3.24 eV with the supercell's settings. Unless it is said below, a deep level stays put while those edges move, so its depth changes by that edge's shift.", "With r²SCAN, VASP also relaxed the states that are stable or nearly so in a larger supercell, of 315 atoms whose images lie 13.3 Å apart, and corrected them likewise. That changed their energies by +0.02 eV at +2, −0.08 eV at +1, −0.07 eV at 0, −0.04 eV at −1 and −0.12 eV at −2. The results include those changes, while the structures and the relaxation that follows a capture are the first cell's. Any other charge takes the change of the nearest one that was repeated. Counting from the valence-band top, the first cell alone gave (+2/0) at 0.60 eV.", "The level (+2/0) takes more than one electron at once (negative U), and there the charge +1 lies 0.41 eV higher. No negative state was found to be stable in the gap (though the crossing (0/−1) lies only 0.15 eV inside the conduction band).", "At a charge of +2, it has 3 B at 1.53 Å, where C had 4 B at 1.43 to 1.61 Å (of which 1 B is now 2.38 Å away), and lies 0.3 Å off the site, and one B atom has moved 1.3 Å off its site. At a charge of 0, it has 3 B at 1.43 to 1.48 Å, where C had 4 B at 1.43 to 1.61 Å (of which 1 B is now 2.40 Å away), and lies 0.7 Å off the site.", "At a charge of −2 it or the atoms near it can rearrange, but the best such structure that was found misses being stable by 0.22 eV where it comes nearest: it has 3 B at 1.38 to 1.50 Å, where C had 4 B at 1.43 to 1.61 Å (of which 1 B is now 2.37 Å away), and lies 0.7 Å off the site, and 2 B atoms have moved 0.7 to 0.8 Å off their sites.", "At a charge of +2 the defect can capture an electron from the conduction-band bottom, which frees 2.83 eV. The atoms then move, by 5.3 amu^½ Å in mass-weighted distance, and give 0.62 eV to phonons, so the emission peaks at 2.21 eV. Any error in HSE06's gap passes into these energies. So this capture's relaxation probably includes a step from one well to another, which one pair of parabolas doesn't describe, and no phonon energy, Huang–Rhys factor, barrier or width is given. This capture is at the level (+2/+1), 0.97 eV above the valence-band top and 2.83 eV below the conduction-band bottom. That isn't among the levels above, since the state at a charge of +1 misses being stable by 0.41 eV where it comes nearest. In that state, with one unpaired electron and 60% of the atoms' spin on two B and one O, it has 3 B at 1.42 to 1.51 Å, where C had 4 B at 1.43 to 1.61 Å (of which 1 B is now 2.26 Å away), and lies 0.5 Å off the site. In our tests of an earlier version of this method in GaN, emission peaks were 0.15 to 0.9 eV too low, or 4 to 26% of its gap.", "The levels on the other sites are only for information, and are from r²SCAN's energies in the first supercell, counted from HSE06's valence-band top. On C3 it costs 0.31 eV more in mid-gap, and has (+2/+1) at 0.41 eV; (+1/0) at 0.56 eV. On C1 it costs 2.71 eV more in mid-gap, and has (+2/+1) at 0.67 eV; (+1/0) at 1.20 eV; (0/−1) at 1.80 eV; (−1/−2) at 2.55 eV.", "O₂ is taken as no richer than at 1000 K and 1 bar, and all else is at 0 K.", "At a charge of −1, where it isn't stable, the last carriers may be the band's own, which only so small a cell holds near the defect. HSE06 often makes so wide a gap too narrow, by a few tenths of an eV or, in the widest, by over 2 eV, so levels may lie further from one edge or both than is given, and one just inside the true gap may be missed. The edges' error also passes into the formation energies of charged states, and of those with a shallow or localised carrier.", "The chemical potentials rest on energies at 0 K in r²SCAN, by our DFT code, of the elements, the host and any competing phases, each relaxed within its symmetry and searched for lower magnetic states in small cells. Those phases were picked from lists of known and predicted crystals by earlier calculations and learned potentials' estimates, so one may have been missed. Unmeasured cells that seem to be only the host with a little of the guest weren't counted.", "Only the nearest neighbours are listed, so longer bonds may be left out."], "on HSE06": ["Our DFT code then relaxed the perfect cell and five of the defect's structures in HSE06, on the same lattice. The perfect cell's atoms hardly moved. The valence-band top and the gap of 3.81 eV are HSE06's by our DFT code for the crystal's own cell, whose atoms were relaxed likewise, but on a k-mesh and with its symmetry kept. That widened the gap by 0.01 eV.", "At each structure's end our DFT code searched for a lower electronic state, with the net spin free. The atoms were held in that search, so it can miss a state that is lower only once they have moved. For the states that count it found none more than 0.03 eV lower.", "With r²SCAN, VASP also relaxed the states that are stable or nearly so in a larger supercell, of 315 atoms whose images lie 13.3 Å apart, and corrected them likewise. That changed their energies by +0.02 eV at +2, −0.08 eV at +1, −0.07 eV at 0, −0.04 eV at −1 and −0.12 eV at −2. HSE06 wasn't run in that cell, and its energies at those charges are given the same changes. Any other charge takes the change of the nearest one that was repeated.", "As the Fermi level rises through the gap, the defect's charge goes from +2 to 0. (+2/0) lies 0.41 eV above the valence-band top and 3.40 eV below the conduction-band bottom. It takes more than one electron at once (negative U), and there the charge +1 lies 0.50 eV higher. No negative state was found to be stable in the gap (though the crossing (0/−1) lies only 0.06 eV inside the conduction band).", "Counting from the valence-band top, the study from r²SCAN's energies, in HSE06's gap of 3.80 eV on r²SCAN's structure, has (+2/0) at 0.55 eV.", "At a charge of +2, it has 3 B at 1.52 Å, where C had 4 B at 1.43 to 1.61 Å (of which 1 B is now 2.36 Å away), and one B atom has moved 1.3 Å off its site. At a charge of 0, it has 3 B at 1.43 to 1.47 Å, where C had 4 B at 1.43 to 1.61 Å (of which 1 B is now 2.40 Å away), and lies 0.7 Å off the site.", "At a charge of −2 it can rearrange, but the best such structure that was found misses being stable by 0.16 eV where it comes nearest: it has 3 B at 1.37 to 1.49 Å, where C had 4 B at 1.43 to 1.61 Å (of which 1 B is now 2.37 Å away), and lies 0.7 Å off the site, and 2 B atoms have moved 0.7 to 0.8 Å off their sites.", "The defect's own relaxation in HSE06 gained 0.01 eV at +2, 0.02 eV at +1, 0.01 eV at 0, 0.01 eV at −1 and 0.01 eV at −2.", "The levels on the other sites are only for information, and are from r²SCAN's energies in the first supercell, counted from HSE06's valence-band top. On C3 it costs 0.31 eV more in mid-gap, and has (+2/+1) at 0.41 eV; (+1/0) at 0.56 eV. On C1 it costs 2.71 eV more in mid-gap, and has (+2/+1) at 0.67 eV; (+1/0) at 1.20 eV; (0/−1) at 1.80 eV; (−1/−2) at 2.55 eV.", "HSE06 often makes so wide a gap too narrow, by a few tenths of an eV or, in the widest, by over 2 eV, so levels may lie further from one edge or both than is given, and one just inside the true gap may be missed.", "Only the nearest neighbours are listed, so longer bonds may be left out."], "on DD-RSH-CAM": ["Our DFT code then relaxed the perfect cell and five of the defect's structures in DD-RSH-CAM, on the same lattice. The perfect cell's atoms hardly moved. The valence-band top and the gap of 4.02 eV are DD-RSH-CAM's by our DFT code for the crystal's own cell, whose atoms were relaxed likewise, but on a k-mesh and with its symmetry kept. That narrowed the gap by 0.01 eV. DD-RSH-CAM's share of exact exchange falls from 100% at short range to 15% at long range, which is the inverse of the crystal's electronic permittivity, and is half way between at 0.3 Å.", "At each structure's end our DFT code searched for a lower electronic state, with the net spin free. The atoms were held in that search, so it can miss a state that is lower only once they have moved. For the states that count it found none more than 0.03 eV lower.", "With r²SCAN, VASP also relaxed the states that are stable or nearly so in a larger supercell, of 315 atoms whose images lie 13.3 Å apart, and corrected them likewise. That changed their energies by +0.02 eV at +2, −0.08 eV at +1, −0.07 eV at 0, −0.04 eV at −1 and −0.12 eV at −2. DD-RSH-CAM wasn't run in that cell, and its energies at those charges are given the same changes. Any other charge takes the change of the nearest one that was repeated.", "Its levels in DD-RSH-CAM aren't settled, since at a charge of −1 a carrier has a wide orbital, which in so small a cell gains up to 0.3 eV too much by exchange with itself.", "Counting from the valence-band top, the study from r²SCAN's energies, in HSE06's gap of 3.8 eV, has (+2/0) at 0.55 eV. That puts (+2/0) 3.24 eV below HSE06's conduction-band bottom.", "These further numbers aren't settled. By DD-RSH-CAM's own states, at +2, +1, 0, −1 and −2, (+2/0) lies 0.47 eV above the valence-band top, and (0/−1) lies 0.07 eV below the conduction-band bottom. The energy of so spread an electron depends on the cell. At its one k-point, the perfect crystal's lowest empty level lies 0.26 eV above the conduction-band bottom, and the electron gains up to 0.28 eV by exchange with itself."]}, "run_times": ["HSE06 single point, with a search for lower states, in our DFT code (120 atoms): 14 s on one H200.", "HSE06 relaxation, with a search for lower states, in our DFT code, 6 runs (120 atoms): 9 to 22 s each on one H200.", "HSE06 band edges of the host in our DFT code, 2 runs (15 atoms): 30 to 89 s each on 16 vCPUs (AMD EPYC, Intel Xeon).", "HSE06 relaxation of the host's own cell in our DFT code (15 atoms): 28 s on 8 vCPUs (AMD EPYC).", "DD-RSH-CAM single point, with a search for lower states, in our DFT code (120 atoms): 19 s on one H200.", "DD-RSH-CAM relaxation, with a search for lower states, in our DFT code, 6 runs (120 atoms): 18 to 29 s each on one H200.", "DD-RSH-CAM band edges of the host in our DFT code, 2 runs (15 atoms): 32 to 36 s each on 16 vCPUs (AMD EPYC).", "DD-RSH-CAM relaxation of the host's own cell in our DFT code (15 atoms): 44 s on 8 vCPUs (AMD EPYC).", "HSE06 single point of a reference in our DFT code, 2 runs (2 to 4 atoms): 10 to 24 s each on 8 vCPUs (AMD EPYC).", "r²SCAN single point, with a search for lower states, in our DFT code, 3 runs (120 atoms): 39 to 53 s each on 8 vCPUs (AMD EPYC, Intel Xeon).", "r²SCAN single point of a reference in our DFT code, 2 runs (2 to 4 atoms): 4 to 9 s each on 8 vCPUs (AMD EPYC).", "G₀W₀ of the host in our DFT code (15 atoms): 35 s on 16 vCPUs (Intel Xeon).", "G₀W₀ of a doped supercell in our DFT code, 2 runs (120 atoms): 68 to 181 s each on 16 vCPUs (Intel Xeon)."]}